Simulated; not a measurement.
{"material": "amorphous SiO₂/largely crystalline HfO₂ with an oxide layer of 75% Al and 25% Sr", "family": "dipole layers between amorphous silica and largely crystalline hafnia", "design": {"dopant": "Al", "codopant": "Sr", "share": 25}, "added_cations_1e14_per_cm2": {"Al": 5.44, "Sr": 1.81}, "method": "Learned potentials made this structure. NEP89 quenched the two films, and PET-MAD relaxed them, and then, with every mass set to 25 u, melted the middle of the stack at 5000 K, held it at 3200 K for 4.5 ps, cooled it to 1400 K in 9 ps and then to 100 K, and relaxed it. r²SCAN at 500 eV (PAW, Γ point, dipole correction) then relaxed it for up to 12 steps, towards 0.12 eV/Å. Atoms tagged 0 stayed where the potentials put them, and those tagged 2 moved as one body. The undoped stacks' and crystalline oxides' values were calculated beforehand in the DFT code, with the same PAW files. A threshold shift is the vacuum step of a blank, which is the same stack with a layer of HfO₂, less this stack's.", "check_against_measurements": "This method missed its check: for six elements, differences between mean shifts were 0.32 V off, where 0.25 was allowed and predicting no change gives 0.44. That supports a large change's direction, and not its size. The other quantities are unchecked. Measured with Al alone, in other stacks: +40 mV for each 10¹⁴/cm² (Suarez-Segovia et al., IEEE Electron Device Letters), and +0.12 V for 0.56 nm of its oxide (Zheng et al., IEEE Transactions on Electron Devices, 2022). Measured with Sr alone, in other stacks: the most negative of five caps of unknown dose (Kirsch et al., Applied Physics Letters, 2008), whose shifts were 0.25 to 0.6 V in size (Sivasubramani et al., VLSI Symposium 2007).", "limits": "There is no silicon channel, gate metal or fixed charge, and the layer was put at the interface by hand. The potentials have no explicit long-range electrostatics. PET-MAD's energies favour large dipoles more than r²SCAN's do, so it probably exaggerates differences between layers. The slab's free faces can set its gap. The melt's height is fixed by an assumed volume for each oxide, which the added thickness mostly repeats.", "note": "This is one small glass. Its step scatters from glass to glass by 0.6 to 1.2 V, depending on the layer, so only the mean of many is a prediction. A state's shares are as the DFT code divides it among the atoms, and another division would give other shares.", "zero_of_the_shifts": "The blank only adds HfO₂ to HfO₂, which should shift nothing, yet its vacuum step lies 0.26 ± 0.05 V from that of the stack with no layer, for an unknown cause. So the zero of these shifts is unsure by about that much, and those from the blank were mostly more negative than the measured ones. This layer's mean shift is negative from the blank and positive from the stack with no layer, so the calculation doesn't show which way it moves a threshold.", "threshold_shift_of_all_cells_V": {"mean": -0.218, "standard_error": 0.081, "cells": 128, "mean_from_the_stack_with_no_layer": 0.046}, "r2SCAN": {"vacuum_step_hafnia_less_silica_eV": -0.03, "slab_gap_eV": 3.305, "highest_filled_state_shares": {"O": 0.95, "Si": 0.0, "Hf": 0.04, "Al": 0.01, "Sr": 0.0}, "lowest_empty_state_shares": {"O": 0.56, "Si": 0.43, "Hf": 0.0, "Al": 0.0, "Sr": 0.0}, "threshold_shift_V": -1.615, "largest_force_left_eV_per_angstrom": 0.049, "dopants": {"Al": {"effective_coordination_number": 4.05, "oxygen_bond_angstrom": 1.778, "share_of_its_oxygens_on_Si": 0.19, "share_of_its_oxygens_on_Hf": 0.76}, "Sr": {"effective_coordination_number": 4.75, "oxygen_bond_angstrom": 2.524, "share_of_its_oxygens_on_Si": 0.2, "share_of_its_oxygens_on_Hf": 0.8}}, "Si_O_Si_bridges": 45, "oxygens_on_one_Si": 5, "O_O_bonds": 0}, "structure_from_the_learned_potentials": {"cell_angstrom": [10.5, 10.5, 28.0], "elements": "O Si Si O O Si Si O O Si O O Si O O O O O Si O O O O O O O O O Si O O Si O O O Si Si O O O Si O O O Si O O Si O O Si Si Si O Si O O O O Si O O Si Si Si O Si Si O O O O O O Hf O Hf Hf O O O O Hf Hf O Hf O O O O O O Hf Hf O O Hf Hf O O Hf O O Hf Hf O O O O Hf Hf O O Hf O O Hf O O O O O Hf O O Hf O Hf O Hf O O O O Hf O O O Hf O O O O Hf O O O Al O O Al O Sr Al O Al O Sr Al O O Al O", "tags": "0111010000010110100011110101010100000000111101111010001110010101110110011122112221212211122212112211221222211112112111221212121112222212112211211111111111111111111", "positions_angstrom": [[0.079, 10.281, 7.41], [8.805, 4.117, 12.683], [7.282, 5.77, 10.723], [0.965, 3.6, 9.529], [1.404, 2.57, 7.206], [6.458, 3.393, 8.748], [5.028, 10.358, 6.774], [2.867, 2.865, 5.096], [10.083, 4.404, 7.429], [9.795, 4.608, 5.818], [2.537, 8.238, 8.178], [9.289, 3.204, 11.406], [1.362, 2.436, 5.584], [0.71, 7.066, 12.107], [4.684, 8.096, 10.013], [9.0, 10.304, 5.25], [9.224, 8.712, 11.516], [5.268, 10.115, 8.353], [1.043, 3.939, 8.006], [8.203, 4.44, 5.467], [8.777, 9.122, 8.898], [5.786, 6.012, 11.313], [0.94, 1.824, 11.389], [0.828, 8.8, 10.075], [4.459, 1.349, 6.47], [9.243, 0.851, 12.554], [0.972, 0.906, 5.194], [7.741, 7.094, 9.957], [0.024, 10.211, 5.772], [1.692, 4.512, 11.745], [4.045, 9.175, 6.241], [4.588, 1.881, 10.72], [6.815, 3.069, 7.25], [0.403, 8.743, 5.251], [2.076, 5.134, 7.611], [9.358, 0.05, 8.462], [3.682, 5.298, 7.833], [0.218, 3.483, 5.057], [10.279, 6.094, 5.368], [7.656, 1.917, 5.131], [4.472, 6.586, 10.549], [1.182, 9.56, 12.715], [8.304, 5.468, 11.895], [3.208, 2.654, 10.452], [0.621, 7.326, 5.991], [4.187, 5.469, 9.365], [7.493, 3.439, 13.331], [5.306, 9.598, 9.892], [6.795, 9.497, 10.538], [2.228, 7.192, 5.78], [0.362, 8.626, 11.679], [4.264, 2.882, 5.942], [7.805, 0.562, 5.996], [8.265, 0.832, 7.541], [9.802, 1.627, 11.322], [5.56, 2.316, 9.412], [7.121, 4.576, 9.53], [6.435, 10.212, 5.992], [4.238, 3.925, 7.199], [1.712, 6.083, 11.329], [4.31, 6.599, 7.079], [1.396, 6.35, 9.744], [3.308, 7.849, 6.789], [1.715, 3.117, 10.874], [1.162, 7.731, 8.887], [9.559, 0.986, 9.782], [7.058, 3.302, 5.679], [8.161, 8.632, 10.306], [3.265, 6.556, 11.615], [5.545, 3.432, 5.062], [0.199, 7.421, 7.575], [9.899, 4.382, 13.864], [9.858, 7.137, 19.229], [1.977, 4.234, 15.53], [4.046, 3.61, 21.417], [0.164, 3.613, 22.891], [7.666, 8.081, 15.597], [2.757, 4.188, 17.665], [5.462, 5.365, 20.934], [2.932, 5.36, 21.129], [2.606, 0.109, 22.94], [4.268, 9.402, 17.048], [6.71, 1.859, 22.517], [10.406, 5.258, 18.643], [8.184, 5.36, 21.129], [6.711, 8.858, 22.517], [4.709, 4.8, 16.987], [1.745, 5.775, 18.182], [1.612, 8.658, 17.254], [7.856, 7.108, 22.941], [5.415, 3.613, 22.889], [5.459, 1.863, 20.932], [2.567, 10.481, 16.842], [1.461, 8.857, 22.519], [7.438, 5.453, 18.174], [9.421, 3.602, 19.353], [1.461, 5.359, 22.52], [4.048, 7.11, 21.418], [9.257, 8.148, 14.48], [9.799, 5.182, 16.61], [1.461, 1.859, 22.517], [0.165, 0.113, 22.891], [3.533, 10.238, 14.724], [9.298, 3.61, 21.417], [9.297, 7.111, 21.417], [0.164, 7.114, 22.893], [0.21, 1.864, 20.934], [1.364, 0.408, 18.405], [9.472, 10.439, 19.28], [5.642, 2.83, 16.477], [5.631, 5.144, 18.831], [2.933, 8.859, 21.129], [9.507, 8.885, 17.08], [7.993, 10.425, 17.656], [7.856, 0.108, 22.94], [1.15, 6.744, 15.034], [0.384, 8.465, 15.484], [3.849, 3.908, 19.312], [2.606, 7.107, 22.942], [2.932, 1.862, 21.128], [1.101, 10.402, 15.32], [8.183, 8.86, 21.129], [5.361, 8.97, 18.779], [2.607, 3.609, 22.943], [5.314, 2.421, 11.983], [9.296, 0.111, 21.416], [6.874, 8.569, 17.527], [5.435, 10.21, 15.457], [7.611, 10.197, 15.625], [4.046, 0.11, 21.416], [5.414, 0.114, 22.89], [0.212, 5.364, 20.935], [8.183, 1.861, 21.127], [5.414, 7.113, 22.893], [0.257, 8.916, 18.733], [0.211, 8.863, 20.933], [5.899, 8.419, 14.698], [4.638, 3.726, 14.494], [6.711, 5.359, 22.519], [5.461, 8.863, 20.934], [4.742, 7.069, 19.168], [6.845, 0.024, 19.322], [7.857, 3.609, 22.942], [10.403, 1.858, 18.754], [1.075, 3.274, 18.088], [3.422, 2.151, 16.484], [2.323, 1.924, 13.678], [5.697, 1.391, 19.14], [5.916, 1.542, 14.695], [4.288, 0.217, 19.311], [2.053, 0.224, 13.796], [7.414, 3.459, 16.043], [4.753, 6.224, 14.933], [5.869, 2.843, 13.522], [4.475, 0.259, 10.675], [7.99, 5.015, 16.557], [6.05, 3.029, 18.512], [8.807, 1.665, 14.751], [3.003, 2.954, 14.853], [7.18, 6.162, 15.514], [9.177, 1.501, 17.24], [0.455, 5.138, 15.141], [5.986, 0.921, 17.202]]}, "structure_after_r2SCAN": {"cell_angstrom": [10.5, 10.5, 28.0], "elements": "O Si Si O O Si Si O O Si O O Si O O O O O Si O O O O O O O O O Si O O Si O O O Si Si O O O Si O O O Si O O Si O O Si Si Si O Si O O O O Si O O Si Si Si O Si Si O O O O O O Hf O Hf Hf O O O O Hf Hf O Hf O O O O O O Hf Hf O O Hf Hf O O Hf O O Hf Hf O O O O Hf Hf O O Hf O O Hf O O O O O Hf O O Hf O Hf O Hf O O O O Hf O O O Hf O O O O Hf O O O Al O O Al O Sr Al O Al O Sr Al O O Al O", "tags": "0111010000010110100011110101010100000000111101111010001110010101110110011122112221212211122212112211221222211112112111221212121112222212112211211111111111111111111", "positions_angstrom": [[0.079, 10.281, 7.41], [8.57, 3.843, 12.649], [7.199, 5.7, 10.732], [0.848, 3.6, 9.517], [1.404, 2.57, 7.206], [6.413, 3.322, 8.75], [5.028, 10.358, 6.774], [2.867, 2.865, 5.096], [10.083, 4.404, 7.429], [9.795, 4.608, 5.818], [2.537, 8.238, 8.178], [9.073, 3.018, 11.323], [1.362, 2.436, 5.584], [0.543, 6.848, 12.013], [4.596, 8.065, 9.976], [9.0, 10.304, 5.25], [9.105, 8.578, 11.462], [5.268, 10.115, 8.353], [1.043, 3.939, 8.006], [8.203, 4.44, 5.467], [8.728, 9.112, 8.856], [5.722, 6.025, 11.311], [0.863, 1.801, 11.368], [0.753, 8.7, 10.079], [4.459, 1.349, 6.47], [9.227, 0.66, 12.496], [0.972, 0.906, 5.194], [7.714, 6.983, 9.916], [0.024, 10.211, 5.772], [1.744, 4.41, 11.694], [4.045, 9.175, 6.241], [4.463, 1.813, 10.629], [6.815, 3.069, 7.25], [0.403, 8.743, 5.251], [2.076, 5.134, 7.611], [9.358, 0.05, 8.462], [3.682, 5.298, 7.833], [0.218, 3.483, 5.057], [10.279, 6.094, 5.368], [7.656, 1.917, 5.131], [4.406, 6.573, 10.561], [0.985, 9.263, 12.753], [8.129, 5.263, 11.932], [3.08, 2.52, 10.22], [0.621, 7.326, 5.991], [4.141, 5.454, 9.372], [7.276, 3.102, 13.256], [5.25, 9.548, 9.874], [6.735, 9.405, 10.5], [2.228, 7.192, 5.78], [0.212, 8.422, 11.644], [4.264, 2.882, 5.942], [7.805, 0.562, 5.996], [8.265, 0.832, 7.541], [9.752, 1.523, 11.312], [5.51, 2.226, 9.37], [7.014, 4.519, 9.542], [6.435, 10.212, 5.992], [4.238, 3.925, 7.199], [1.674, 5.98, 11.287], [4.31, 6.599, 7.079], [1.425, 6.292, 9.698], [3.308, 7.849, 6.789], [1.655, 3.041, 10.797], [1.169, 7.687, 8.882], [9.575, 0.935, 9.764], [7.058, 3.302, 5.679], [8.087, 8.541, 10.225], [3.184, 6.544, 11.613], [5.545, 3.432, 5.062], [0.199, 7.421, 7.575], [9.7, 4.021, 13.785], [9.437, 6.472, 19.073], [1.704, 3.771, 15.484], [3.606, 2.891, 21.259], [-0.276, 2.894, 22.734], [7.414, 7.546, 15.368], [2.393, 3.577, 17.6], [5.021, 4.646, 20.776], [2.491, 4.641, 20.971], [2.166, -0.61, 22.782], [4.019, 8.653, 16.839], [6.269, 1.14, 22.36], [10.009, 4.597, 18.545], [7.743, 4.642, 20.972], [6.27, 8.14, 22.36], [4.374, 4.203, 16.941], [1.353, 5.142, 18.156], [1.336, 8.054, 17.171], [7.415, 6.39, 22.784], [4.974, 2.894, 22.732], [5.018, 1.144, 20.774], [2.346, 9.844, 16.922], [1.02, 8.139, 22.361], [7.11, 4.833, 18.053], [9.029, 2.905, 19.199], [1.02, 4.64, 22.362], [3.607, 6.392, 21.261], [9.036, 7.662, 14.284], [9.471, 4.638, 16.492], [1.02, 1.14, 22.36], [-0.276, -0.606, 22.733], [3.271, 9.751, 14.662], [8.857, 2.891, 21.26], [8.856, 6.393, 21.26], [-0.276, 6.396, 22.736], [-0.231, 1.145, 20.776], [1.013, -0.266, 18.379], [9.078, 9.743, 19.124], [5.311, 2.256, 16.386], [5.326, 4.459, 18.732], [2.492, 8.14, 20.972], [9.214, 8.254, 16.898], [7.643, 9.786, 17.532], [7.416, -0.61, 22.782], [0.911, 6.276, 14.959], [0.127, 8.004, 15.351], [3.487, 3.176, 19.192], [2.165, 6.388, 22.784], [2.492, 1.143, 20.971], [0.874, 9.954, 15.379], [7.742, 8.142, 20.972], [5.041, 8.257, 18.59], [2.166, 2.89, 22.785], [5.046, 2.451, 11.916], [8.856, -0.608, 21.258], [6.582, 7.938, 17.337], [5.16, 9.671, 15.273], [7.324, 9.643, 15.478], [3.605, -0.608, 21.259], [4.974, -0.604, 22.732], [-0.229, 4.646, 20.777], [7.742, 1.142, 20.97], [4.973, 6.394, 22.735], [-0.108, 8.237, 18.599], [-0.23, 8.145, 20.776], [5.641, 7.898, 14.476], [4.379, 3.28, 14.502], [6.271, 4.64, 22.361], [5.021, 8.144, 20.777], [4.405, 6.373, 18.985], [6.429, -0.647, 19.163], [7.416, 2.89, 22.784], [10.052, 1.196, 18.62], [0.718, 2.607, 17.932], [3.136, 1.654, 16.412], [2.089, 1.511, 13.636], [5.28, 0.714, 18.978], [5.651, 1.049, 14.499], [3.846, -0.488, 19.051], [1.809, -0.152, 13.871], [7.075, 2.924, 15.928], [4.367, 5.821, 15.042], [5.65, 2.511, 13.503], [4.413, 0.19, 10.662], [7.66, 4.482, 16.424], [5.728, 2.361, 18.418], [8.468, 1.177, 14.677], [2.749, 2.511, 14.819], [6.878, 5.639, 15.384], [8.824, 0.859, 17.11], [0.199, 4.685, 15.105], [5.619, 0.308, 17.034]]}, "run_times": ["melt and quench of 2 cells with the learned potential PET-MAD, 64 runs (163 atoms): 3,071 to 5,896 s each on 4 vCPUs (AMD EPYC, Intel Xeon).", "r²SCAN relaxation, 128 runs (163 atoms): 116 to 960 s each on 16 vCPUs (AMD EPYC, Intel Xeon).", "HSE06 single point, 4 runs (163 atoms): 497 to 855 s each on 16 vCPUs (AMD EPYC, Intel Xeon)."]}